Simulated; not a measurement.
{"material": "R-3c Ga₂O₃(0001) on Fm-3m Al(111)", "what": "A dielectric film's permittivity, and the inverse capacitance of its ideal interface, calculated in r²SCAN+rVV10", "check_against_measurements": "The interface capacitance from this method failed its check against measurements, so it is only an ideal, abrupt interface's and shouldn't be taken for a real device's. On six measured capacitors it did worse than guessing, being about 60 m²/F too low for two of amorphous Al₂O₃, for which sapphire stood in, and from 7 too low to 9 too high for the others. The permittivities were far better than guessing, but also missed the bars that were set beforehand: the static one through a few crystals with soft modes, and the electronic one narrowly.", "cell": {"method": "Both lattices are from r²SCAN+rVV10 in VASP, and the electrode is strained to fit the film. This is the pair's smallest fit, whose faces needn't be those that would grow. The learned potential PET-MAD, with D3's dispersion, relaxed 32 placings and chose the endings and how the two lie. r²SCAN+rVV10 in our DFT code then relaxed the stack to 0.01 eV/Å, within any symmetry that it nearly had, and with the electrode's last 3 Å held where that potential left it. The DFT runs have no spin. It wasn't searched for unstable modes, and nothing tests whether the two would react.", "film": {"bulk_lattice_lengths_A": [4.985, 4.985, 13.421], "atoms": 50, "thickness_between_outer_atoms_A": 20.8, "plane_at_the_interface_before_relaxing": "1 Ga"}, "electrode": {"bulk_lattice_lengths_A": [3.978, 3.978, 3.978], "atoms": 15, "thickness_between_outer_atoms_A": 9.6, "plane_at_the_interface_before_relaxing": "3 Al", "strain_in_the_plane": "+2.3% and +2.3%"}, "shortest_distance_across": "1.89 Å, from the electrode's Al to the film's O"}, "definitions": "The permittivity is along the film's normal. For a film of thickness t, 1/C per area is t/(ε ε₀) plus this one interface's inverse capacitance, and a capacitor's other interface adds its own. t counts from where the film would begin if all its atoms had the density of its middle, and each Å by which that plane is moved into the film adds 11.29/ε m²/F. A negative value only means that the film acts thinner than t. The added oxide thickness is the same quantity in Å of SiO₂. The electrode's imperfect screening is included. A small part of that, the Fermi level's rise within its bands, was worked out from its levels outside the program. Here t counts from 1.08 Å above the electrode's highest atom. Our DFT code's own output counts t from the input's dielectric_boundary, midway between the two sides, and lacks that small part, so it prints another value.", "with_relaxed_ions": {"method": "r²SCAN+rVV10, on 6×6 k-points with 0.15 eV of Gaussian smearing. A charged sheet over the film draws in 3×10¹² electrons per cm², and the values come from a straight line through the potential's change in the film. The ions relax in its field, at 0 K, with the film free along its normal and in shear but clamped in its plane. Constant forces cancel those that the first relaxation left.", "program": "Our DFT code (PAW, 500 eV)", "known_error": "The permittivity was a median of 4% from measurements at room temperature, on 39 crystals, but four of the five measured above 30 came out 18 to 110% too high. The inverse capacitance failed its check, and in trials on about 40 stacks a thicker film, a tighter relaxation or an electrode's finer k-mesh moved it by up to 0.8 m²/F, but for one that then fell into another structure.", "warnings": ["Some of these results are doubtful; see the notes after them."], "errors_from_the_lines_bend_and_any_leak_alone": {"permittivity": 0.5, "inverse_capacitance_m2_per_F": 0.2}, "static_permittivity": 17.8, "inverse_interface_capacitance_m2_per_F": 0.0, "added_oxide_thickness_A": 0.0, "notes_on_the_results": {"warnings": ["The gate stack's results may be inaccurate because the permittivity varies by 2.5% near the middle of the film. Use a thicker film of one material."]}}, "with_frozen_ions": {"method": "r²SCAN+rVV10, on 6×6 k-points with 0.15 eV of Gaussian smearing. A charged sheet over the film draws in 3×10¹² electrons per cm², and the values come from a straight line through the potential's change in the film. The ions are frozen.", "program": "Our DFT code (PAW, 500 eV)", "known_error": "The permittivity was 5% too high on average, against 36 measured crystals. This inverse capacitance wasn't compared with measurements. A k-mesh twice as fine moved it by up to 0.3 m²/F on ten electrodes. VASP repeated it within 0.5 on five of the six stacks that had a value in both codes.", "errors_from_the_lines_bend_and_any_leak_alone": {"permittivity": 0.02, "inverse_capacitance_m2_per_F": 0.1}, "electronic_permittivity": 3.95, "inverse_interface_capacitance_m2_per_F": -0.1, "added_oxide_thickness_A": 0.0}, "bulk_crystal": {"method": "The dielectric response of the film's bulk crystal in r²SCAN+rVV10, along the film's normal, at 0 K and in a fixed cell", "program": "our DFT code", "known_error": "Against measurements, the electronic value was 5% too high on average (41 crystals). The static one was a median of 5% off (43), but up to 60% too high where a mode is soft, and over three times too high in rutile.", "pressure_at_this_lattice_GPa": -1.2, "static_permittivity": 17.9, "electronic_permittivity": 3.95}, "structure": {"about": "As relaxed above. The first 50 atoms are the film's.", "cell_in_the_plane_A": [[4.985, 0.0], [-2.493, 4.318]], "symbols": "Ga O O O Ga Ga O O O Ga Ga O O O Ga Ga O O O Ga Ga O O O Ga Ga O O O Ga Ga O O O Ga Ga O O O Ga Ga O O O Ga Ga O O O Ga Al Al Al Al Al Al Al Al Al Al Al Al Al Al Al", "positions_A": "2.66 4.45 37.97; 1.94 0.19 37.88; 4.22 1.63 37.88; 1.83 2.88 37.88; 0.17 3.01 36.99; 2.66 1.57 36.64; 0.94 4.35 35.64; -1.38 3.00 35.64; 0.94 1.67 35.64; 5.15 0.13 34.77; 0.17 3.01 34.23; 1.89 3.14 33.39; -0.81 4.44 33.39; 4.40 1.45 33.39; 2.66 1.57 32.59; 2.66 4.45 31.97; 3.42 2.88 31.16; 1.15 1.57 31.16; 3.42 0.26 31.16; 0.17 3.01 30.35; 2.66 1.57 29.75; -0.59 1.70 28.93; 1.68 3.01 28.93; -0.59 4.32 28.93; 2.66 4.45 28.12; 0.17 3.01 27.52; 0.92 1.44 26.70; 1.15 4.44 26.70; 3.42 3.13 26.70; 2.66 1.57 25.88; 2.66 4.44 25.29; 1.91 0.26 24.47; 4.18 1.56 24.47; 1.90 2.88 24.47; 0.17 3.01 23.66; 2.66 1.57 23.05; 0.93 4.31 22.24; -1.34 3.02 22.26; 0.93 1.70 22.23; -2.32 4.44 21.44; 0.18 3.01 20.83; 1.94 3.14 20.00; -0.82 4.44 20.00; 4.34 1.49 20.02; 2.62 1.56 19.10; 0.16 0.18 18.66; 3.37 3.13 17.45; 1.09 1.63 17.91; 3.47 0.34 17.85; 0.28 3.09 17.17; 1.60 0.22 6.00; 3.27 0.22 8.29; -0.05 3.10 10.54; 1.61 0.18 12.77; 3.26 0.30 14.99; -0.89 1.66 6.00; 0.77 1.66 8.29; -0.06 0.23 10.53; -0.88 1.71 12.76; 0.76 1.62 14.97; 1.60 3.10 6.00; -1.72 3.10 8.29; 2.43 1.66 10.52; 1.64 3.11 12.83; 3.09 3.10 15.58"}, "run_times": ["structure search with the learned potential PET-MAD and D3 (65 atoms): 207 s on 16 vCPUs (Intel Xeon).", "r²SCAN+rVV10 relaxation of the stack in our DFT code (65 atoms): 466 s on 16 vCPUs (AMD EPYC).", "r²SCAN+rVV10 gating of the stack with frozen ions in our DFT code (65 atoms): 245 s on 16 vCPUs (AMD EPYC).", "r²SCAN+rVV10 gating of the stack with relaxed ions in our DFT code (65 atoms): 1,377 s on 16 vCPUs (AMD EPYC).", "r²SCAN+rVV10 dielectric response of the bulk crystal in our DFT code (10 atoms): 63 s on 16 vCPUs (AMD EPYC)."]}